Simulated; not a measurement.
{"formula": "Ca2Mg5Si8O22(OH)2", "space_group": "C2/m", "property": "the electronic and static permittivities, Born charges and optical vibrations at Γ", "method": {"name": "the dielectric response, starting from the crystal as relaxed in revPBE", "program": "our DFT code", "run_in": "revPBE", "as_run": ["Our DFT code calculated the response to a field and the vibrations at Γ by perturbation theory in revPBE, for the relaxed crystal."], "by_quantity": ["birefringence: revPBE, of the electrons alone, at long wavelengths; in size", "refractive index: revPBE, of the electrons alone, at long wavelengths"], "in_general": "Perturbation theory gives the electronic permittivity and, except in most magnets, the Born charges. Where it can't take the ground state's functional, another stands in. Harmonic vibrations give the ions' part. Against measurements, r²SCAN's electronic permittivity was typically 5% off (HSE06's 2%), at worst 31% high or 66% low, and the top frequency 3%. Across 120 crystals, r²SCAN's static permittivity was typically 4% off below 20, and 21% above. Our DFT code gives the electrons' response and force constants. A repeat uses VASP. Our own scripts take slopes where runs give only forces or Berry phases, impose symmetry and sum rules, find the modes, and apply Gonze and Lee's formulas."}, "notes": ["Our DFT code calculated the response to a field and the vibrations at Γ by perturbation theory in revPBE, for the relaxed crystal."], "structure": {"cell": {"a": 10.131, "b": 18.4, "c": 5.387, "beta": 103.85}, "sites": [["Ca", "4g", 0, 0.2785, 0], ["Mg", "2c", 0, 0, 0.5], ["Mg", "4g", 0, 0.0884, 0], ["Mg", "4h", 0, 0.1789, 0.5], ["H", "4i", 0.2042, 0, 0.26], ["Si", "8j", 0.2145, 0.3294, 0.7027], ["Si", "8j", 0.2262, 0.4159, 0.2118], ["O", "4i", 0.1061, 0, 0.2121], ["O", "4i", 0.3285, 0, 0.7887], ["O", "8j", 0.1088, 0.0873, 0.715], ["O", "8j", 0.1189, 0.1733, 0.2216], ["O", "8j", 0.1317, 0.2548, 0.7062], ["O", "8j", 0.1603, 0.3689, 0.4147], ["O", "8j", 0.1619, 0.3806, 0.9247]], "relaxed_in": "revPBE", "starting_structure": "a measured one from the Crystallography Open Database"}, "values": {"electronic_permittivity": 2.7, "static_permittivity": 7.3, "refractive_index": 1.644, "birefringence": 0.04, "lowest_optical_vibration_at_Γ_in_cm⁻¹": 64, "highest_vibration_at_Γ_without_the_longitudinal_shift_in_cm⁻¹": 3758, "highest_vibration_at_Γ_with_the_longitudinal_shift_in_cm⁻¹": 3759}, "notes_on_the_results": {"notes": ["Electronic permittivity ε∞, with the ions held: 2.70 along b, and from 2.63 to 2.76 in the plane of a and c, with a mean of 2.70. Well below the gap and above the vibrations, the mean gives a refractive index of 1.644, and the birefringence is 0.040.", "Born charges in e, as means over directions, with their range over an element's sites: Ca +2.44, Mg +2.05 to +2.14, H +0.35, Si +3.09 to +3.23, O −1.79 to −1.35.", "Static permittivity, with the ions free and the cell held: 7.07 along b, and from 6.49 to 8.26 in the plane of a and c, with a mean of 7.27. Of the 4.57 that the ions add to the mean, 0.62 comes from the vibration at 427 cm⁻¹ (kinetic energy 67% O and 24% Si), 0.46 from that at 107 cm⁻¹ (49% Ca and 44% O) and 0.41 from that at 426 cm⁻¹ (64% O and 29% Si). The polar vibrations' mean frequency, weighted by what each adds and taken over inverse squares, is 218 cm⁻¹.", "Optical vibrations at Γ, without the longitudinal shift, run from 64 to 3758 cm⁻¹, and number 120. The lowest one's kinetic energy is 48% O, 28% Ca and 21% Si, and the highest one's 94% H. With the field that a long polar wave brings, the highest frequency in any direction is 3759 cm⁻¹."]}, "run_times": {"this_calculation": ["Our DFT code, revPBE DFPT Γ-point phonons, permittivity and Born charges with their ground state (41 atoms, 20 k-points, further k-points of its own for the field's response): 2.0 min on 16 vCPUs (Intel Xeon)."]}}